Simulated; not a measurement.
{"series": "Single impacts of N at 25 eV on bare Mo(110), along the normal", "what_changes": "the aim", "about": "These values are gathered from the members' own records, and the series may have further members that aren't given here. A pair of members is compared in the methods that have both. The methods disagree on it if two put it in opposite orders, each by more than any stated margin, and it's otherwise too close to tell if one is within that margin. Signs are counted likewise. A percentage is null where the mean size is within the margin. Agreement between methods doesn't show that they're right.", "quantities": [{"quantity": "the share of its energy that the projectile takes away, in %", "methods_and_checks": ["Each value is from one trajectory of a neutral atom into a slab at rest, by Born–Oppenheimer dynamics in VASP in the functional that is named. It hasn't been checked against measurements. The periodic cells are small, which can change what leaves and the damage. Such cells were tested against much larger ones with Ar, on a learned potential. Where either cell lost an atom off its top, both lost as many in about 70%. The counts of broken bonds differed by 28% of their mean. Bonds are judged by distance."], "members": [{"member": "a point 0.1 Å from the highest Mo atom", "note": "In r²SCAN: The N is reflected, and keeps 15.95 eV (63.8% of its energy). Nothing else leaves within 274 fs. No bond is left broken or new. Its own record lists a doubt.", "r²SCAN": 63.8}, {"member": "point 1 of an evenly scattered sequence", "note": "In r²SCAN: The N stays, and once relaxed lies 1.1 Å above the host's top, bonded to 3 Mo (1.93 to 2.10 Å). Nothing leaves within 529 fs. Once relaxed, the slab's remaining atoms are within 0.2 Å of their places, and no bond between them is broken or new. Its own record lists a doubt.", "r²SCAN": 0.0}]}, {"quantity": "the projectile's greatest depth beneath the host's highest atom, in Å", "methods_and_checks": ["Each value is from one trajectory of a neutral atom into a slab at rest, by Born–Oppenheimer dynamics in VASP in the functional that is named. It hasn't been checked against measurements."], "members": [{"member": "a point 0.1 Å from the highest Mo atom", "note": "Its own record lists a doubt.", "r²SCAN": -1.07}, {"member": "point 1 of an evenly scattered sequence", "note": "Its own record lists a doubt.", "r²SCAN": -0.12}]}, {"quantity": "the greatest kinetic energy of any of the slab's atoms, in eV", "methods_and_checks": ["Each value is from one trajectory of a neutral atom into a slab at rest, by Born–Oppenheimer dynamics in VASP in the functional that is named. It hasn't been checked against measurements."], "members": [{"member": "a point 0.1 Å from the highest Mo atom", "note": "Its own record lists a doubt.", "r²SCAN": 10.08}, {"member": "point 1 of an evenly scattered sequence", "note": "Its own record lists a doubt.", "r²SCAN": 6.73}]}, {"quantity": "the potential energy at the step with the greatest force on the projectile, in eV", "methods_and_checks": ["Single points in VASP on structures from one r²SCAN trajectory for each member, counted from the slab at rest and the projectile far away. All the methods share those structures, and what an impact leaves is partly chance, so their agreement doesn't make a jump between members a trend. No such energy has been checked against a measurement."], "members": [{"member": "a point 0.1 Å from the highest Mo atom", "note": "Its own record lists a doubt.", "r²SCAN": 22.65, "r²SCAN+rVV10": 22.58, "PBEsol": 22.02, "RPBE": 23.25}, {"member": "point 1 of an evenly scattered sequence", "note": "Its own record lists a doubt.", "r²SCAN": 8.67, "r²SCAN+rVV10": 8.58, "PBEsol": 7.93, "RPBE": 9.24}], "agreement": {"margin": 0.2, "all methods": {"on_each_member's_sign": {"agree": 2, "disagree": 0}, "on_each_pair's_order": {"agree": 1, "disagree": 0}}, "r²SCAN+rVV10 against r²SCAN": {"on_each_member's_sign": {"agree": 2, "disagree": 0}, "on_each_pair's_order": {"agree": 1, "disagree": 0}, "mean_difference": -0.08, "mean_absolute_difference_as_percent_of_the_mean_size": 0.5, "mean_absolute_difference_in_changes_between_members_as_percent_of_their_mean_size": 0.1}, "PBEsol against r²SCAN": {"on_each_member's_sign": {"agree": 2, "disagree": 0}, "on_each_pair's_order": {"agree": 1, "disagree": 0}, "mean_difference": -0.685, "mean_absolute_difference_as_percent_of_the_mean_size": 4.4, "mean_absolute_difference_in_changes_between_members_as_percent_of_their_mean_size": 0.8}, "RPBE against r²SCAN": {"on_each_member's_sign": {"agree": 2, "disagree": 0}, "on_each_pair's_order": {"agree": 1, "disagree": 0}, "mean_difference": 0.585, "mean_absolute_difference_as_percent_of_the_mean_size": 3.7, "mean_absolute_difference_in_changes_between_members_as_percent_of_their_mean_size": 0.2}}}]}